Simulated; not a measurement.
{"formula": "Sc4PtC2", "space_group": "Cmcm", "property": "orbital make-up of the electronic states", "method": {"name": "r²SCAN, with Löwdin's projections of the states", "program": "our DFT code", "known_error": "In our tests on 61 crystals, our DFT code and VASP agreed within 0.05 eV on a centre and 1 point on a share nine times in ten, but another choice of orbitals often changes a share by 10 to 60% of itself, and typically moves a centre by 0.1 eV, or by 0.3 for an early metal's d and 0.7 for a metal's p."}, "notes": ["Our DFT code projects the states on free atoms' orbitals, made orthogonal by Löwdin's method, and our own script averages over energy, so counts and shares are approximate.", "A shell's centre is the mean energy of the middle 80% of its filled states, over all its element's atoms, and its marks are the means around their 10% and 90% points. Its count includes its share of the bonds, so a formally empty shell has one too.", "Energies are from the Fermi level, and states are counted down to −12 eV, or −17 for Sc 3d and C 2p. A shell may have gaps between its marks, so its centre is a mean and needn't be a level. Weight in a distant band can pull a mark far out, and the centre too.", "Densities of states are of both spins, and are converged to about 5%, except beside narrow peaks and in dips. Those at the Fermi level are averaged over about 0.1 eV, so beside a steep edge they take in its tail.", "The rest of the states lies in shells that aren't named, such as most elements' outer s, or in no orbital, as between the atoms. Most metals' empty p shells aren't projected on, so their neighbours' counts and shares take in part of that weight.", "The d shell of Sc is wide enough to take in part of the neighbours' states, so its weight in the filled states and at the Fermi level can be too high.", "These states are calculated without spin–orbit coupling, which would split Pt 5d."], "caution": "The crystal's structure or ground state is in some doubt; see the notes after the results.", "values": {"filled_shells": {"Sc 3d": {"electrons_per_atom": 1.7, "centre_eV": -2.29, "lower_mark_eV": null, "upper_mark_eV": -0.3}, "Pt 5d": {"electrons_per_atom": 9.1, "centre_eV": -3.74, "lower_mark_eV": -4.3, "upper_mark_eV": -2.6}, "C 2p": {"electrons_per_atom": 3.5, "centre_eV": -2.0, "lower_mark_eV": -3.5, "upper_mark_eV": -1.1}}, "states_at_the_fermi_level_per_eV_per_atom": 0.62, "mean_states_per_eV_per_atom_in_ranges_from_the_fermi_level": {"−1.5 to 0 eV": 0.46, "−0.3 to 0 eV": 0.54, "0 to 0.3 eV": 0.65, "0 to 1.5 eV": 0.57}, "shares_at_the_fermi_level_percent": {"Sc 3d": 65, "C 2p": 9, "Pt 5d": 3, "the rest": 23}, "states_at_the_fermi_level_per_eV_per_atom_of_its_element": {"Sc 3d": 0.7, "Pt 5d": 0.13, "C 2p": 0.19}}, "structure": {"cell": {"a": 3.419, "b": 11.176, "c": 11.826}, "sites": [["Sc", "4a", 0, 0, 0], ["Sc", "4c", 0, 0.433, 0.25], ["Sc", "8f", 0, 0.2644, 0.604], ["Pt", "4c", 0, 0.1153, 0.25], ["C", "8f", 0, 0.366, 0.0633]], "relaxed_in": "r²SCAN", "starting_structure": "a calculated one from the Alexandria database"}, "ground_state": {"method": "r²SCAN", "program": "our DFT code", "energy_above_hull_meV_per_atom": 69, "magnetic_order": "ferromagnetic", "kind_of_order_is_decided_in_this_method": false}, "notes_on_the_results": {"notes": ["Part of Sc 3d lies far down, among the s bands, which pull its lower mark down to −6.5 eV, so that isn't given as a value.", "Within 1.5 eV of the Fermi level the density of states, per eV and atom and averaged over about 0.1 eV, is highest (1.07) at the lower end of that range. Within 1.5 eV of the Fermi level it is lowest (0.17) at −0.65 eV.", "The remaining notes are on the crystal's structure and ground state.", "The magnetic order is undecided, since the lowest states are too close to rank with confidence. DFT often gives a metal weak moments that the real one lacks, so this one's may not be real."]}, "run_times": {"this_property": ["Our DFT code, r²SCAN single point with density of states (14 atoms, 363 k-points, 2,400-point k-mesh for the density of states, spin-polarised): 1.9 min on 16 vCPUs (AMD EPYC)."]}}